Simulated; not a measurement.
{"formula": "Dy5Ni2In4", "space_group": "Pbam", "property": "plasma frequency and Fermi velocity", "method": {"name": "r²SCAN", "program": "Our DFT code and BoltzTraP2 26.3.1", "known_error": "In our tests on 28 metals, its plasma frequencies missed the measured ones by 13% in the median and were mostly too high, most of all in the magnets Fe and FeSn, at 1.7 and 2.6 times the measured."}, "notes": ["BoltzTraP2 interpolated the bands from 1368 irreducible k-points. The sums over the Fermi surface are at 300 K, without spin–orbit coupling. The plasma frequency is Drude's, unscreened. All electrons are taken to have one mean free path λ, which isn't calculated. Correlations that make electrons heavier are left out.", "The remaining notes are on the crystal's structure and ground state.", "Dy is calculated as trivalent, with its 4f electrons held in the core, so their moment and levels are left out. Its PAW file is pslibrary's, regenerated with an added f projector that was set by agreement with VASP."], "structure": {"cell": {"a": 7.918, "b": 17.843, "c": 3.585}, "sites": [["Dy", "2a", 0, 0, 0], ["Dy", "4g", 0.116, 0.4126, 0], ["Dy", "4g", 0.246, 0.2223, 0], ["Ni", "4h", 0.0243, 0.3046, 0.5], ["In", "4h", 0.0712, 0.8479, 0.5], ["In", "4h", 0.2073, 0.5705, 0.5]], "relaxed_in": "r²SCAN", "starting_structure": "a calculated one from the Materials Project"}, "values": {"plasma_frequency_eV": 2.89, "rms_fermi_velocity_1e5_m_per_s": 3.34, "resistivity_times_mean_free_path_1e-16_ohm_m2": 22.1, "lowest_plasma_frequency_eV": 1.77, "highest_plasma_frequency_eV": 4.0, "resistivity_times_mean_free_path_along_best_axis_1e-16_ohm_m2": 13.4, "resistivity_times_mean_free_path_along_worst_axis_1e-16_ohm_m2": 46.2}, "ground_state": {"method": "r²SCAN", "program": "our DFT code", "energy_above_hull_meV_per_atom": 2, "magnetic_order_without_4f_moments": "none"}, "notes_on_the_results": {"notes": ["The plasma frequency is 4.00 eV along c, 2.43 along a and 1.77 along b, with a root mean square of 2.89. On their own k-mesh, these sums have 0.66 states per eV and atom at the Fermi level.", "The resistivity times λ is 13.4 × 10⁻¹⁶ Ω m² along c, 25.3 along a and 46.2 along b, with a harmonic mean of 22.1."]}, "run_times": {"this_property": ["Our DFT code, r²SCAN single point with band energies, 10 runs (22 atoms, 96 k-points): from 26 s (bands at 40 k-points) to 2.0 min (bands at 684 k-points) on 16 vCPUs (AMD EPYC), summing to 12 min.", "BoltzTraP2, band interpolation and Boltzmann transport, 5 runs (22 atoms, 14 bands): from 3 s (40 irreducible k-points) to 11 s (1,368 irreducible k-points) on 4 vCPUs (Intel Xeon), summing to 24 s.", "Together these used 3.3 vCPU-hours."]}}